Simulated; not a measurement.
{"formula": "Ca5Au", "space_group": "Pnma", "property": "electric field gradients and quadrupole couplings", "method": {"name": "r²SCAN", "program": "dft", "known_error": "These runs use's own PAW data, which differ from the ground state's."}, "notes": ["The gradients are for atoms at rest. Vzz is the tensor's principal value of largest size. A coupling is the size of eQVzz/h, for the isotope's tabulated quadrupole moment Q (Stone, IAEA, INDC(NDS)-0833, 2021). A site's number counts its element's sites in the structure's order.", "Spin–orbit coupling is left out, which can move the gradients at and beside Au. In our tests it moved some heavy elements' by next to nothing, and Bi's in Bi₂Se₃ by over half."], "caution": "Some of these results are doubtful; see the notes after them.", "values": {"sites": {"Ca1": {"Vzz_1e21_V_per_m2": -2.54, "asymmetry": 0.42, "isotope": "43Ca", "quadrupole_coupling_size_MHz": 2.5, "highest_NQR_line_MHz": 0.527}, "Ca2": {"Vzz_1e21_V_per_m2": -1.64, "asymmetry": 0.84, "isotope": "43Ca", "quadrupole_coupling_size_MHz": 1.62, "highest_NQR_line_MHz": 0.32}, "Ca3": {"Vzz_1e21_V_per_m2": -0.85, "asymmetry": 0.57, "isotope": "43Ca", "quadrupole_coupling_size_MHz": 0.843, "highest_NQR_line_MHz": 0.175}, "Au": {"Vzz_1e21_V_per_m2": -15.3, "asymmetry": 0.56, "Vzz_axis": "along b", "isotope": "197Au", "quadrupole_coupling_size_MHz": 203, "highest_NQR_line_MHz": 107}}}, "structure": {"cell": {"a": 7.729, "b": 16.552, "c": 6.878}, "sites": [["Ca", "4c", 0.1, 0.25, 0.1512], ["Ca", "8d", 0.0392, 0.6411, 0.3292], ["Ca", "8d", 0.1849, 0.5599, 0.8457], ["Au", "4c", 0.2596, 0.25, 0.5464]], "relaxed_in": "r²SCAN", "starting_structure": "a guess, made by putting other elements into another crystal's structure, and relaxing or resizing it with learned potentials"}, "ground_state": {"method": "r²SCAN", "program": "dft", "energy_above_hull_meV_per_atom": null, "magnetic_order": null}, "notes_on_the_results": {"notes": ["By Löwdin's projections in the DFT code, Au's d orbitals hold 9.67 electrons, and dxy + dx²−y² − (dxz + dyz)/2 − dz² is −0.01, with z along the axis of Vzz. These counts move charge from anions to cations, so they compare only between sites with like neighbours, and to about 0.03 electron. A positive imbalance makes Vzz more positive, but uneven p orbitals, which aren't counted, often outweigh it.", "The gradient at Au is less sure than the known error says. Those of linear gold(I) were 11 to 38% too small, and those of square-planar gold(III) up to 1.9 mm/s off, most of all where the measured one is near zero.", "At Ca1, Ca2 and Ca3, a coarser mesh of k-points may change the gradient by up to a quarter, or by 0.04 × 10²¹ V/m² where it is small.", "Where the asymmetry is near 1, Vzz's sign and axis say little.", "The remaining notes are on the crystal's structure and ground state.", "We don't give the energy above the hull, which is in doubt."]}, "run_times": {"this_property": ["r²SCAN single point with electric field gradients (24 atoms, 216 k-points): 3.9 min on 4 vCPUs (Intel Xeon).", "r²SCAN single point with electric field gradients on a coarser k-mesh as a check (24 atoms, 147 k-points): 2.8 min on 4 vCPUs (Intel Xeon).", "r²SCAN single point (24 atoms, 147 k-points): 54 s on 16 vCPUs (Intel Xeon).", "Together these used 41 vCPU-minutes."]}}